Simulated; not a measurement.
{"formula": "FeIn2Te3Se", "space_group": "P1", "property": "refractive index and optical absorption", "method": {"name": "r²SCAN+rVV10 by independent particles, moved to HSE06's gap, without excitons, local fields, phonons or spin–orbit coupling", "program": "dft", "known_error": "We have no test on magnets, and in our tests on 54 other crystals with direct gaps over 1.2 eV, it missed the refractive index measured below the gap by 3% on average."}, "notes": ["HSE06 can open a false gap in a magnetic chalcogenide, pnictide or intermetallic compound of V, Cr, Fe, Co or Ni that is really a metal, or make a real gap far too wide: in one of our tests three times the measured one.", "The onsets share the error of HSE06's gap. In our tests on 44 magnetic insulators of 3d metals, HSE06 missed the measured gap, mostly an edge of absorption, by 0.7 eV on average, and was usually too wide.", "The remaining notes are on the crystal's structure and ground state.", "Without a U, the gap in r²SCAN+rVV10 of a compound with moments on an open d shell can be several times too narrow.", "r²SCAN+rVV10 can choose the wrong magnetic order, or give one to a crystal that really has none."], "caution": "Some of these results are doubtful; see the notes after them.", "structure": {"cell": {"a": 6.067, "b": 6.12, "c": 7.366, "alpha": 65.58, "beta": 65.7, "gamma": 89.4}, "sites": [["Fe", "1a", 0, 0, 0], ["In", "1a", 0.5169, 0.4737, 0.0131], ["In", "1a", 0.7634, 0.2353, 0.5243], ["Te", "1a", 0.1381, 0.0617, 0.2735], ["Te", "1a", 0.3569, 0.8518, 0.7466], ["Te", "1a", 0.6141, 0.6401, 0.2778], ["Se", "1a", 0.9127, 0.3695, 0.7579]], "relaxed_in": "r²SCAN+rVV10", "starting_structure": "a calculated one from the Open Quantum Materials Database"}, "values": {"refractive_index_at_long_wavelengths": 2.79, "electronic_permittivity": 7.8, "refractive_index_at_589_nm": 3.11, "refractive_index_at_589_nm_by_polarisation": {"at 58° from a": 2.97, "at 24° from c": 3.15, "at 28° from b": 3.23}, "birefringence_at_long_wavelengths": 0.095, "birefringence_at_589_nm": 0.258, "abbe_number": null, "onset_of_direct_absorption_at_1_per_μm_eV": 1.87, "onset_above_band_gap_eV": 0.13, "onset_of_direct_absorption_at_10_per_μm_eV": 2.47, "direct_absorption_at_589_nm_per_μm": 4.3, "efficiency_of_an_ideal_solar_cell_0.5_μm_thick_by_direct_absorption_percent": 22.8}, "ground_state": {"method": "r²SCAN+rVV10", "program": "dft", "energy_above_hull_meV_per_atom": 51, "magnetic_order": "antiferromagnetic"}, "notes_on_the_results": {"notes": ["Every transition is moved up by 1.10 eV, which makes the least direct gap 1.87 eV, as in HSE06. The band gap in HSE06 is 1.74 eV, and without phonons nothing is absorbed between the two.", "The transition across r²SCAN+rVV10's least direct gap is weak: its Kane energy 2|p|²/m is 0.06 eV, as a mean over polarisations. The first transition at that point whose mean Kane energy is 1 eV or more lies 2.56 eV higher.", "The polarisations' onsets lie close together: their spread, from where one reaches 1 per μm to where all do, is 0.07 eV.", "Up to 9 eV, the mean ε₂, smoothed by 0.1 eV, has peaks of 8.3 at 4.1 eV and 10 at 5.8 eV.", "Light of 589 nm lies above the direct gap, so the index there is the real part of a complex one, which we haven't tested and which can change fast with the wavelength. The mean index rises by 0.1421 from 656 to 486 nm, for an Abbe number of 14.9, which doesn't count, since the crystal absorbs at or near those wavelengths.", "Sunlight (AM1.5G) offers 21.3 mA/cm² above the band gap of 1.74 eV, of which a film 500 nm thick on a mirror, with no reflection at its front, absorbs 17.2 by direct transitions. With only the radiative loss of a perfect absorber with that gap, a film's efficiency would be 22.8%. That is as uncertain as the absorption near the edge.", "The shift exceeds the gap that it corrects, so the strength of the absorption near the edge is uncertain. Where that absorption is strong, the index is uncertain too, even at long wavelengths. In a magnet one shift for all transitions is crude, and those within an ion's own shell, which colour many such crystals, are missing. If p, d or f levels of Te form a band edge, spin–orbit coupling mixes them, which can brighten a weak or forbidden transition, though not one that parity forbids."]}, "run_times": {"this_property": ["HSE06 single point with band energies (14 atoms, 18 k-points, bands at 8 k-points, spin-polarised): 1.8 min on 16 vCPUs (AMD EPYC).", "r²SCAN+rVV10 single point with independent-particle optics (14 atoms, 90 k-points, 194 bands, k·p interpolation between the k-points, spin-polarised): 2.9 min on 16 vCPUs (AMD EPYC).", "r²SCAN+rVV10 single point with independent-particle optics (14 atoms, 90 k-points, 1 k-point for the optics, 33 empty bands, spin-polarised): 2.4 min on 16 vCPUs (AMD EPYC).", "Together these used 1.9 vCPU-hours."]}}